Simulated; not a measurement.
{"material": "amorphous Ni₄₅P₂₃Si₁₈Cu₁₄", "nominal_atomic_percent": {"Cu": 14.0, "Ni": 45.0, "P": 23.0, "Si": 18.0}, "how_its_cells_were_made": "The learned potential PET-MAD-S 1.6 cooled 6 melts of about 100 atoms (starting temperature 1300 to 1500 K) at 14 to 16 K/ps, with its pressure corrected to DFT's, to 45% of their starting temperature, and then to 300 K in a few ps. VASP, in r²SCAN at one k-point, without spin, then relaxed each glass's atoms and volume at 0 K. So fast a quench leaves more disorder than a real glass has, and the composition may really crystallise or unmix.", "cells": 6, "density": {"method": "The volume that VASP's r²SCAN gave after the learned potential's quench.", "known_error": "Against 31 measured amorphous metals it was 3% high on average, and its root-mean-square error in a change was 9%.", "g_per_cm3": 6.45}, "resistivity": {"method": "Calculated by the Kubo–Greenwood formula, in r²SCAN without spin, by our plane-wave PAW DFT code, at 500 eV on a shifted 3×3×3 mesh. The formula's delta function is broadened to a half-width of 0.1 eV at 1/e of its height. The cells' conductivities are averaged over the axes and then over the cells. The structure is VASP's relaxed one, with no thermal motion, so the temperature enters only by the Fermi function. Spin–orbit coupling, localisation beyond the cell, and a real sample's impurities, voids and surfaces are left out.", "known_error": "It narrowly missed our bar on 93 measured amorphous metals with under 40% of Mn, Fe and Co. It was about 10% low on average, and the root-mean-square error of the logarithm was 26% (32% among films), against 53% for one constant. By a split made afterwards, the 71 that are based on transition metals give 21% against 28%, with 83% of clearly different pairs in the right order, where our bar is 85%. All ten that measure over 300 µΩ cm came out at 0.4 to 0.7 of that. Only one of the 93 held nitrogen, and none was a boride or phosphide of an early transition metal.", "numerical_tests": "In tests on other cells, a 4×4×4 mesh moved seven resistivities by −2 to +7%. In PBEsol, 200 atoms moved three glasses' by about 1%, and raised a better conductor's by 19%. Our own sum on VASP's matrix elements agreed within 3% in three cells, in r²SCAN and PBEsol.", "cautions": ["Some of these results are doubtful; see the notes after them."], "at_300_k_microohm_cm": 183.0, "its_standard_error_over_the_cells": 10.0, "by_cell_microohm_cm": {"1": 189.0, "2": 157.0, "3": 194.0, "4": 176.0, "5": 228.0, "6": 170.0}, "at_other_broadenings_microohm_cm": {"0.05 eV": 202.0, "0.2 eV": 174.0, "0.4 eV": 172.0}, "notes_on_the_results": {"cautions": ["In cells 1, 5 and 6, the program found no broadening at which the conductivity is level at 300 K.", "Among the checked alloys that were calculated at 100 to 200 µΩ cm, one constant did as well as this method (22%), so a small difference from another such alloy may not be real."]}}, "thermal_conductivity": {"method": "The electrons' part is from the same Kubo–Greenwood sums, in r²SCAN without spin, by our plane-wave PAW DFT code. The vibrations' part is by the harmonic theory of Allen and Feldman, in r²SCAN without spin, by our plane-wave PAW DFT code. That relaxed the atoms of cells 1 and 2 again, and found the force constants by perturbation theory, at 500 eV and Γ with the levels smeared by 0.2 eV. They were interpolated to 4×4×4 wavevectors, and the theory's delta function was given a standard deviation of 0.68 to 0.71 meV. The structure is frozen at every temperature. Anharmonicity and the long free paths of sound waves are left out.", "known_error": "It failed our check on 17 totals from laboratories, with a root-mean-square error of the logarithm of 44%, against 42% for a guess from one resistivity for all. Without one paper's three Fe–Sn films, whose values are indirect, those are 27 and 39%. By a split made afterwards, the seven non-magnetic ones, all bulk glasses of Zr or Pd, give 9 and 15%, but are too few to judge by. The electrons' part has the resistivity's error. In five non-magnetic glasses the vibrations' part was 0.4 to 0.8 of what the measured total leaves after the Wiedemann–Franz law. Only room temperature was compared.", "total_at_300_k_w_per_m_k": 4.63, "electrons_part_at_300_k_w_per_m_k": 3.99, "their_lorenz_number_v2_per_k2": 2.44e-08, "vibrations_part_at_300_k_w_per_m_k": 0.63, "total_by_temperature_w_per_m_k": {"100 K": 1.8, "150 K": 2.55, "200 K": 3.26, "250 K": 3.95, "300 K": 4.63, "400 K": 5.98, "500 K": 7.33, "600 K": 8.68}}, "thermopower": {"method": "The same Kubo–Greenwood sums, in r²SCAN without spin, by our plane-wave PAW DFT code.", "known_error": "It isn't converged in the mesh or the broadening, and halving or doubling that flipped its sign in about a third of 270 alloys. In three papers' nine glasses, eight of them based on Ca or Ga, its sign was right, and its root-mean-square error was 4 µV/K, against 6 for guessing zero. It didn't follow their changes with composition.", "at_300_k_microvolt_per_k": -0.4, "its_standard_error_over_the_cells": 3.0, "at_other_broadenings_microvolt_per_k": {"0.05 eV": 2.3, "0.2 eV": -0.6}}, "density_of_states": {"method": "Our sums over the same levels, in r²SCAN without spin, by our plane-wave PAW DFT code, each broadened by exp(−x²/s²) with s = 0.15 eV, and counting both spins.", "known_error": "It wasn't checked against measurements. A measured Sommerfeld coefficient is larger than the bare one, by the electrons' coupling to vibrations and spins.", "at_the_fermi_level_per_ev_and_atom": 0.37, "bare_sommerfeld_coefficient_mj_per_k2_and_mole_of_atoms": 0.87, "by_depth_below_the_fermi_level_per_ev_and_atom": {"0.5 eV": 0.47, "1 eV": 0.72, "1.5 eV": 1.36, "2 eV": 1.72, "2.5 eV": 1.63, "3 eV": 1.62, "3.5 eV": 1.57, "4 eV": 1.29, "4.5 eV": 0.85, "5 eV": 0.7, "5.5 eV": 0.55, "6 eV": 0.44, "6.5 eV": 0.38, "7 eV": 0.34, "7.5 eV": 0.28, "8 eV": 0.03}}, "thermodynamics": {"method": "Our harmonic sums over the modes of cells 1 and 2, in r²SCAN without spin, by our plane-wave PAW DFT code, at constant volume and with no part for electrons or spins.", "known_error": "They weren't checked against measurements. They leave out anharmonicity, expansion, the glass transition and the configurational entropy.", "heat_capacity_j_per_g_k": {"100 K": 0.258, "150 K": 0.357, "200 K": 0.414, "250 K": 0.448, "300 K": 0.469, "400 K": 0.492, "500 K": 0.503, "600 K": 0.51}, "vibrational_entropy_at_300_k_j_per_k_and_mole_of_atoms": 28.0, "zero_point_energy_mev_per_atom": 42.0}, "run_times": ["r²SCAN ground state and Kubo–Greenwood sums in our DFT code, 6 runs (98 to 102 atoms): 186 to 217 s each on 16 vCPUs (AMD EPYC).", "r²SCAN relaxation, perturbation theory and Allen–Feldman sums in our DFT code, 2 runs (98 to 102 atoms): 536 to 630 s each on 16 vCPUs (AMD EPYC)."]}